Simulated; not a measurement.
{"formula": "Bi12PtCl12", "space_group": "P1", "property": "Bader charges", "method": {"name": "r²SCAN+rVV10, with Bader's analysis of the density", "program": "our DFT code", "known_error": "In our tests on over 100 crystals, our DFT code's and VASP's mean charges of an element differed by 0.01 e in the median, and by about 0.3 e at most, in perchlorates, where our DFT code's match a calculation with all the electrons."}, "notes": ["Sites are numbered by element in the order of the structure's list, and are given only where an element's atoms differ by 0.05 e or more.", "A Bader charge is not an oxidation state: in a salt it's usually smaller, and in an alloy it also counts how the atoms share the space.", "Our own script averages the atoms' charges, and gives any maximum of the density on a bond between two like atoms of a non-metal or metalloid to those atoms.", "The values leave out spin–orbit coupling.", "The remaining notes are on the crystal's structure and ground state.", "Without spin–orbit coupling, the gap in r²SCAN+rVV10 of a compound of Pb, Bi or Po can be far wider than the real one, as it is in PbTe and Bi₂Te₃.", "With spin–orbit coupling a gap in r²SCAN+rVV10 is usually too narrow, so it needn't be nearer the real one than the gap without."], "caution": "The crystal's structure or ground state is in some doubt; see the notes after the results.", "values": {"mean_charges_e": {"Bi": 0.76, "Pt": -1.18, "Cl": -0.66}, "charges_of_unlike_sites_e": {"Bi1": 0.3, "Bi2": 0.39, "Bi3": 1.22, "Bi4": 0.22, "Bi5": 1.21, "Bi6": 1.21, "Bi7": 1.22, "Bi8": 1.21, "Bi9": 0.27, "Bi10": 1.22, "Bi11": 0.3, "Bi12": 0.37}, "mean_basin_volumes_Å3": {"Bi": 30.4, "Pt": 24.8, "Cl": 30.4}}, "structure": {"cell": {"a": 9.016, "b": 9.128, "c": 9.172, "alpha": 89.19, "beta": 90.23, "gamma": 86.82}, "sites": [["Bi", "1a", 0, 0, 0], ["Bi", "1a", -0.0237, 0.2396, 0.7876], ["Bi", "1a", 0.1363, 0.5512, 0.2913], ["Bi", "1a", 0.1528, 0.942, 0.7045], ["Bi", "1a", 0.3907, 0.2096, 0.2078], ["Bi", "1a", 0.383, 0.5461, 0.9478], ["Bi", "1a", 0.48, 0.4512, 0.531], ["Bi", "1a", 0.4759, 0.7919, 0.2765], ["Bi", "1a", 0.7185, 0.0057, 0.8157], ["Bi", "1a", 0.7286, 0.4552, 0.184], ["Bi", "1a", 0.8783, 0.7596, 0.644], ["Bi", "1a", 0.8784, 0.0493, 0.508], ["Pt", "1a", 0.4325, 0.5013, 0.2393], ["Cl", "1a", 0.0934, 0.2548, 0.2825], ["Cl", "1a", 0.0801, 0.5757, 0.9908], ["Cl", "1a", 0.1791, 0.5073, 0.5909], ["Cl", "1a", 0.1738, 0.8532, 0.3223], ["Cl", "1a", 0.3507, 0.2536, 0.9007], ["Cl", "1a", 0.4183, 0.8525, 0.9839], ["Cl", "1a", 0.4563, 0.1485, 0.4975], ["Cl", "1a", 0.506, 0.7485, 0.582], ["Cl", "1a", 0.693, 0.1492, 0.1707], ["Cl", "1a", 0.6882, 0.4821, 0.8847], ["Cl", "1a", 0.7843, 0.43, 0.4843], ["Cl", "1a", 0.7734, 0.7498, 0.2035]], "relaxed_in": "r²SCAN+rVV10", "starting_structure": "a calculated one from the Materials Project"}, "ground_state": {"method": "r²SCAN+rVV10", "program": "our DFT code", "energy_above_hull_meV_per_atom": 23, "magnetic_order": "none"}, "notes_on_the_results": {"notes": ["The remaining notes are on the crystal's structure and ground state.", "The crystal's relaxation moved far from the starting structure.", "The ground state's band edges weren't searched for again with spin–orbit coupling, so its gap with that may be too wide."]}, "run_times": {"this_property": ["Our DFT code, r²SCAN+rVV10 single point with Bader charges (25 atoms, 48 k-points): 31 s on 16 vCPUs (AMD EPYC)."]}}